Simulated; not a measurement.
{"formula": "Fe2Pt", "space_group": "Fd-3m", "property": "optical response and colour of a metal", "method": {"name": "r²SCAN", "program": "dft", "known_error": "In our tests on 21 metals, its reflectance near 633 nm missed the measured one by 4 percentage points in the median, but by 19 to 28 in copper, TiN and AuAl₂, and in an earlier test by 38 in VN."}, "notes": ["The spectrum is that of independent particles, without local fields or spin–orbit coupling. The free electrons' damping isn't calculated, but taken as 0.1 eV. The transitions between bands are smeared by 0.1 eV, and their lifetimes, which would smooth peaks and dips, are left out.", "A reflectance is a flat surface's at normal incidence, and the colour is that of its mirror reflection in daylight. They and ε are means over polarisations. The film is free-standing and has that mean ε, and the sunlight is AM1.5G. The sphere is far smaller than the wavelength, and a value for a range is a mean over photon energy. The dip is the lowest clear local minimum from 390 to 750 nm, and its place is only rough.", "These are the figures of the magnetic order that is given, and can change much with that order. The plasma energy and colour can be far off if the moments are false.", "The lowest plasmon is taken as the first energy at which ε₁ rises through zero with an ε₂ under 2, or under 5 if that zero is sharp.", "The remaining notes are on the crystal's structure and ground state.", "r²SCAN puts the magnetic metals Cr, Fe and Co too low in energy beside many of their compounds, so one that has been made can seem unstable, most of all where that element is among its competing phases.", "r²SCAN can give a metal moments that are too large, or that the real one lacks, and can choose the wrong order."], "values": {"unscreened_plasma_energy_of_free_electrons_eV": 5.5, "lowest_plasmon_eV": null, "interband_onset_eV": null, "reflectance_percent": {"450 nm": 57, "550 nm": 53, "633 nm": 54, "650 nm": 55}, "permittivity_at_633_nm": {"ε1": 1.8, "ε2": 23}, "dip_in_reflectance": {"wavelength_nm": 570, "reflectance_percent": 53}, "interband_ε2": {"0.5 eV": 52, "0.75 eV": 20, "1 eV": 21, "1.25 eV": 22, "1.5 eV": 24, "2 eV": 22, "3 eV": 22, "5 eV": 7.5}, "colour_CIELAB": {"L*": 78, "a*": 1, "b*": -3, "C*": 3}, "sunlight_absorbed_by_an_opaque_piece_percent": 41, "daylight_through_a_10_nm_film_percent": 19, "absorption_of_a_small_sphere_in_water_um2_per_um3": {"400 to 700 nm": 11, "700 to 1350 nm": 5.4}, "mean_interband_ε2_from_800_to_2500_nm": 24}, "structure": {"origin_choice": 2, "cell": {"a": 6.776}, "sites": [["Fe", "16c", 0, 0, 0], ["Pt", "8b", 0.375, 0.375, 0.375]], "relaxed_in": "r²SCAN", "starting_structure": "a calculated one from the Open Quantum Materials Database"}, "ground_state": {"method": "r²SCAN", "program": "dft", "energy_above_hull_meV_per_atom": 90, "magnetic_order": "ferromagnetic"}, "notes_on_the_results": {"notes": ["The mean ε₁ first rises through zero at 1.23 eV, but with an ε₂ of 24 that is too damped to count as a plasmon. The mean ε has no plasmon up to 24 eV.", "Up to 8 eV, the mean ε₂ of the transitions between bands has a local peak of 28 at 1.7 eV. It is already over 1 at 0.3 eV, the lowest energy that is looked at, so no onset is given.", "The absorption of a small sphere of it in water has no strong, clear peak between 0.5 and 5 eV, but rises to 71 μm² per μm³ by 5 eV. The sphere's plasmon needs ε₁ near −3.5 and a small ε₂.", "The remaining notes are on the crystal's structure and ground state.", "Another structure of this formula, one from Alexandria in space group I4_1/amd, lies 55 meV per atom below the crystal."]}, "run_times": {"this_property": ["r²SCAN single point with independent-particle optics (6 atoms, 11×11×11 k-mesh, 114 bands, k·p interpolation between the k-points, spin-polarised): 1.8 min on 4 vCPUs (AMD EPYC)."]}}